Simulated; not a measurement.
{"formula": "CuAlGeSe4", "space_group": "I-4", "property": "elastic stiffness", "method": {"name": "r²SCAN, from the stresses under strains of about 1% with the atoms relaxed, at 0 K", "program": "dft", "known_error": "In our tests of r²SCAN on semiconductors and insulators without moments, the bulk modulus was typically 6% from the measured one (167 crystals), and the shear modulus 4%, mostly too high (57)."}, "notes": ["The constants are the independent ones, in Voigt's notation, with x along a and y in the plane of a and b.", "The first three moduli are a polycrystal's, as Hill's means of Reuss's and Voigt's bounds, and they give the sound speeds and the Debye temperature. The hydrostatic bulk modulus is a single crystal's, in the limit of zero pressure. The minimum conductivity is Cahill's estimate of what vibrations alone would carry in the same solid fully disordered, at high temperature, and isn't the crystal's.", "An elastically stable crystal can still have unstable vibrations.", "The remaining notes are on the crystal's structure and ground state.", "r²SCAN puts Cu's and Ag's filled d levels too high, so such a compound's gap is typically 0.6 to 1.1 eV too narrow, and can close."], "values": {"bulk_modulus_GPa": 45.3, "shear_modulus_GPa": 28.1, "young_modulus_GPa": 69.8, "poisson_ratio": 0.24, "elastically_stable": true, "elastic_constants_GPa": {"C11": 68.3, "C12": 31.8, "C13": 34.3, "C33": 70.7, "C44": 37.3, "C66": 39.6, "C16": 0.1}, "density_g_per_cm3": 4.85, "hydrostatic_bulk_modulus_GPa": 45.2, "bulk_modulus_bounds_GPa": [45.2, 45.3], "shear_modulus_bounds_GPa": [26.2, 30.0], "universal_anisotropy_index": 0.73, "bulk_over_shear_modulus": 1.61, "young_moduli_along_x_y_z_GPa": [47.2, 47.2, 47.2], "linear_compressibilities_along_x_y_z_per_TPa": [7.71, 7.71, 6.67], "longitudinal_sound_speed_km_per_s": 4.13, "transverse_sound_speed_km_per_s": 2.41, "mean_sound_speed_km_per_s": 2.67, "debye_temperature_K": 278, "minimum_lattice_thermal_conductivity_W_per_m_K": 0.61}, "measured": ["Measured on CuAlGeSe4 (tetragonal): density 4.76 g/cm³ (X-ray density).", "Measured on CuAlGeSe4 (tetragonal): density 4.75 g/cm³ (experimental density)."], "structure": {"cell": {"a": 5.526, "c": 10.735}, "sites": [["Cu", "2a", 0, 0, 0], ["Al", "2c", 0, 0.5, 0.25], ["Ge", "2b", 0, 0, 0.5], ["Se", "8g", 0.2359, 0.2582, 0.6312]], "relaxed_in": "r²SCAN", "starting_structure": "a calculated one from the Materials Project"}, "ground_state": {"method": "r²SCAN", "program": "dft", "energy_above_hull_meV_per_atom": 0, "magnetic_order": "none"}, "run_times": {"this_property": ["r²SCAN relaxation in a fixed cell for the elastic constants, 4 runs (7 atoms, 128 k-points): from 15 s (4 steps) to 26 s (5 steps) on 16 vCPUs (AMD EPYC), summing to 77 s.", "r²SCAN relaxation in a fixed cell for the elastic constants (7 atoms, 128 k-points, 2 steps): 15 s on 4 vCPUs (AMD EPYC).", "Together these used 22 vCPU-minutes."]}}